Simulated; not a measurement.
{"material": "amorphous SiO₂/largely crystalline HfO₂ with an oxide layer of 75% Ge and 25% Mg", "family": "dipole layers between amorphous silica and largely crystalline hafnia", "design": {"dopant": "Mg", "codopant": "Ge", "share": 75}, "added_cations_1e14_per_cm2": {"Ge": 5.44, "Mg": 1.81}, "method": "Learned potentials made this structure. NEP89 quenched the two films, and PET-MAD relaxed them, and then, with every mass set to 25 u, melted the middle of the stack at 5000 K, held it at 3200 K for 4.5 ps, cooled it to 1400 K in 9 ps and then to 100 K, and relaxed it. r²SCAN at 500 eV (PAW, Γ point, dipole correction) then relaxed it for up to 12 steps, towards 0.12 eV/Å. Atoms tagged 0 stayed where the potentials put them, and those tagged 2 moved as one body. The undoped stacks' and crystalline oxides' values were calculated beforehand in the DFT code, with the same PAW files. A threshold shift is the vacuum step of a blank, which is the same stack with a layer of HfO₂, less this stack's.", "check_against_measurements": "This method missed its check: for six elements, differences between mean shifts were 0.32 V off, where 0.25 was allowed and predicting no change gives 0.44. That supports a large change's direction, and not its size. The other quantities are unchecked. No measured shift was compared for Ge.", "limits": "There is no silicon channel, gate metal or fixed charge, and the layer was put at the interface by hand. The potentials have no explicit long-range electrostatics. PET-MAD's energies favour large dipoles more than r²SCAN's do, so it probably exaggerates differences between layers. The slab's free faces can set its gap. The melt's height is fixed by an assumed volume for each oxide, which the added thickness mostly repeats.", "note": "This is one small glass. Its step scatters from glass to glass by 0.6 to 1.2 V, depending on the layer, so only the mean of many is a prediction. A state's shares are as the DFT code divides it among the atoms, and another division would give other shares.", "zero_of_the_shifts": "The blank only adds HfO₂ to HfO₂, which should shift nothing, yet its vacuum step lies 0.26 ± 0.05 V from that of the stack with no layer, for an unknown cause. So the zero of these shifts is unsure by about that much, and those from the blank were mostly more negative than the measured ones. This layer's mean shift is negative from the blank and positive from the stack with no layer, so the calculation doesn't show which way it moves a threshold.", "threshold_shift_of_all_cells_V": {"mean": -0.193, "standard_error": 0.07, "cells": 127, "mean_from_the_stack_with_no_layer": 0.063}, "r2SCAN": {"vacuum_step_hafnia_less_silica_eV": -2.513, "slab_gap_eV": 3.025, "highest_filled_state_shares": {"Si": 0.04, "O": 0.94, "Hf": 0.0, "Ge": 0.0, "Mg": 0.02}, "lowest_empty_state_shares": {"Si": 0.0, "O": 0.4, "Hf": 0.57, "Ge": 0.03, "Mg": 0.0}, "threshold_shift_V": 0.421, "largest_force_left_eV_per_angstrom": 0.095, "dopants": {"Ge": {"effective_coordination_number": 4.11, "oxygen_bond_angstrom": 1.768, "share_of_its_oxygens_on_Si": 0.12, "share_of_its_oxygens_on_Hf": 0.79}, "Mg": {"effective_coordination_number": 4.94, "oxygen_bond_angstrom": 2.051, "share_of_its_oxygens_on_Si": 0.2, "share_of_its_oxygens_on_Hf": 0.9}}, "Si_O_Si_bridges": 44, "oxygens_on_one_Si": 8, "O_O_bonds": 0}, "structure_from_the_learned_potentials": {"cell_angstrom": [10.5, 10.5, 29.0], "elements": "Si O Si Si Si O O O O Si O O Si O O O O O Si O O Si O O Si Si O Si O Si O O O O Si O O Si O Si O O O Si Si O Si Si Si O Si O O O Si O O O O O O O O Si O O O O O Si O O O Hf Hf Hf Hf Hf Hf O Hf O Hf O O O O O Hf Hf O O O O Hf O O O Hf O O O O O Hf O O O O Hf Hf Hf Hf O O O O O O O O Hf O Hf O O O Hf O O O O Hf O O O O Hf O Hf O O Hf O O Ge O O Mg O O Ge Ge Mg O O Ge Ge O O O O O O O Ge", "tags": "1111011000111011111000110010011000100100011110010011110001100100001101111212212111112121222112222111121212112122121122111121122111221122222212221111111111111111111111", "positions_angstrom": [[9.256, 8.439, 11.784], [9.756, 9.969, 11.974], [6.405, 7.639, 11.821], [2.317, 7.327, 9.59], [8.864, 7.868, 6.441], [10.308, 2.041, 11.945], [1.349, 6.24, 10.321], [5.533, 2.681, 6.778], [7.373, 4.471, 6.138], [2.384, 2.802, 8.994], [4.834, 9.352, 15.368], [9.245, 3.852, 10.385], [5.448, 4.79, 11.896], [10.433, 10.126, 8.669], [6.823, 7.606, 14.891], [8.882, 1.108, 9.937], [9.14, 8.186, 10.191], [3.343, 1.793, 9.781], [7.915, 7.447, 9.457], [9.747, 3.645, 5.49], [7.304, 3.575, 8.583], [9.928, 2.061, 5.87], [9.012, 6.547, 16.194], [4.325, 10.15, 10.684], [4.35, 5.27, 8.898], [6.373, 3.944, 7.289], [2.64, 8.346, 10.802], [0.784, 9.171, 7.657], [3.167, 4.187, 8.779], [0.943, 6.226, 11.896], [0.631, 4.573, 12.094], [6.188, 0.344, 5.76], [8.029, 0.079, 7.605], [1.421, 7.861, 8.343], [0.099, 3.384, 11.1], [2.064, 2.247, 7.531], [4.922, 0.519, 8.112], [6.335, 1.916, 11.953], [10.311, 8.581, 6.52], [8.949, 4.845, 6.271], [3.718, 6.763, 8.978], [10.253, 7.261, 12.293], [4.654, 1.862, 16.142], [8.522, 4.494, 9.128], [4.667, 0.874, 9.71], [1.906, 10.106, 6.974], [2.13, 1.106, 6.397], [9.185, 0.931, 11.534], [5.07, 1.144, 6.612], [5.334, 5.141, 7.63], [6.351, 8.928, 15.664], [5.012, 8.279, 12.288], [5.936, 1.598, 10.382], [7.925, 5.865, 9.681], [7.746, 10.481, 5.999], [3.649, 1.097, 5.814], [9.071, 6.394, 5.766], [5.038, 4.979, 10.334], [6.5, 3.558, 12.024], [9.815, 1.931, 7.499], [0.899, 1.515, 5.399], [5.318, 1.503, 13.082], [9.45, 4.824, 7.828], [9.256, 0.728, 8.438], [8.181, 7.773, 7.926], [7.981, 8.925, 5.56], [2.121, 6.393, 12.956], [7.792, 1.244, 12.246], [8.751, 1.072, 5.282], [3.729, 9.104, 11.749], [6.53, 7.875, 10.189], [1.101, 3.054, 9.897], [1.554, 9.216, 19.087], [7.069, 9.164, 23.289], [2.064, 7.743, 17.677], [8.819, 6.58, 22.19], [5.316, 1.328, 22.187], [5.298, 2.201, 17.999], [5.317, 6.578, 22.191], [7.202, 6.264, 17.98], [7.3, 5.052, 19.646], [8.123, 4.321, 15.349], [6.959, 5.877, 15.82], [1.879, 2.71, 16.89], [1.816, 10.459, 23.658], [9.006, 3.878, 19.912], [0.072, 5.171, 21.71], [4.306, 3.974, 18.169], [0.068, 9.167, 23.29], [1.817, 6.578, 22.194], [0.064, 10.421, 21.705], [1.828, 1.012, 20.134], [1.682, 3.759, 19.432], [3.565, 10.416, 21.703], [0.068, 3.914, 23.291], [7.068, 2.441, 21.899], [1.815, 2.765, 23.715], [5.461, 6.149, 19.996], [8.865, 7.62, 17.962], [0.147, 1.464, 18.467], [8.858, 6.413, 19.92], [8.819, 8.016, 23.717], [6.912, 3.42, 18.48], [5.317, 10.457, 23.66], [7.047, 10.202, 19.634], [0.068, 7.697, 21.899], [5.142, 6.627, 16.591], [8.694, 1.108, 20.025], [8.815, 10.457, 23.664], [3.537, 10.199, 19.584], [8.819, 1.329, 22.189], [3.568, 9.164, 23.288], [10.445, 10.306, 19.606], [1.817, 8.018, 23.718], [3.769, 8.877, 18.062], [0.441, 4.66, 14.824], [7.069, 10.414, 21.704], [3.567, 7.69, 21.902], [5.475, 4.379, 15.676], [2.9, 2.775, 14.331], [3.403, 6.333, 18.192], [2.264, 4.705, 14.021], [0.067, 2.449, 21.896], [8.813, 2.523, 18.36], [6.678, 8.705, 17.345], [7.068, 7.691, 21.9], [8.814, 5.207, 23.661], [5.245, 7.486, 18.443], [8.738, 9.042, 19.588], [3.406, 1.304, 18.361], [5.318, 2.765, 23.714], [3.564, 5.164, 21.708], [0.15, 5.211, 19.522], [7.171, 0.864, 17.896], [7.065, 5.165, 21.706], [3.566, 2.442, 21.9], [5.315, 5.206, 23.664], [3.566, 3.913, 23.291], [8.819, 2.765, 23.717], [1.815, 1.33, 22.186], [5.375, 1.114, 19.892], [5.318, 8.016, 23.714], [7.068, 3.913, 23.289], [1.817, 5.208, 23.67], [0.228, 6.886, 18.107], [8.377, 0.264, 16.522], [1.725, 6.304, 20.155], [9.023, 1.839, 16.423], [3.295, 5.043, 19.721], [9.883, 4.254, 17.625], [7.353, 10.168, 15.277], [9.677, 4.848, 15.931], [4.195, 5.115, 16.747], [4.953, 2.981, 14.236], [7.773, 8.284, 12.425], [5.432, 9.024, 19.864], [2.884, 1.821, 15.777], [1.792, 2.214, 18.595], [2.966, 9.523, 13.132], [2.782, 5.304, 15.808], [4.247, 4.521, 12.957], [9.434, 9.524, 17.22], [6.34, 6.097, 12.296], [2.272, 8.118, 15.77], [2.32, 0.206, 15.595], [3.154, 9.341, 14.865]]}, "structure_after_r2SCAN": {"cell_angstrom": [10.5, 10.5, 29.0], "elements": "Si O Si Si Si O O O O Si O O Si O O O O O Si O O Si O O Si Si O Si O Si O O O O Si O O Si O Si O O O Si Si O Si Si Si O Si O O O Si O O O O O O O O Si O O O O O Si O O O Hf Hf Hf Hf Hf Hf O Hf O Hf O O O O O Hf Hf O O O O Hf O O O Hf O O O O O Hf O O O O Hf Hf Hf Hf O O O O O O O O Hf O Hf O O O Hf O O O O Hf O O O O Hf O Hf O O Hf O O Ge O O Mg O O Ge Ge Mg O O Ge Ge O O O O O O O Ge", "tags": "1111011000111011111000110010011000100100011110010011110001100100001101111212212111112121222112222111121212112122121122111121122111221122222212221111111111111111111111", "positions_angstrom": [[9.278, 8.442, 11.768], [9.782, 9.969, 11.975], [6.427, 7.639, 11.793], [2.315, 7.325, 9.569], [8.864, 7.868, 6.441], [10.31, 2.05, 11.956], [1.339, 6.245, 10.293], [5.533, 2.681, 6.778], [7.373, 4.471, 6.138], [2.384, 2.802, 8.994], [4.844, 9.351, 15.279], [9.252, 3.855, 10.381], [5.507, 4.79, 11.86], [10.433, 10.126, 8.669], [6.846, 7.632, 14.743], [8.894, 1.112, 9.942], [9.166, 8.174, 10.182], [3.358, 1.801, 9.788], [7.934, 7.443, 9.449], [9.747, 3.645, 5.49], [7.304, 3.575, 8.583], [9.928, 2.061, 5.87], [9.056, 6.565, 16.027], [4.361, 10.133, 10.648], [4.35, 5.27, 8.898], [6.373, 3.944, 7.289], [2.634, 8.354, 10.77], [0.784, 9.171, 7.657], [3.167, 4.187, 8.779], [0.951, 6.232, 11.865], [0.663, 4.576, 12.066], [6.188, 0.344, 5.76], [8.029, 0.079, 7.605], [1.421, 7.861, 8.343], [0.101, 3.382, 11.092], [2.064, 2.247, 7.531], [4.922, 0.519, 8.112], [6.359, 1.891, 11.914], [10.311, 8.581, 6.52], [8.949, 4.845, 6.271], [3.718, 6.763, 8.978], [10.267, 7.261, 12.296], [4.657, 1.873, 15.987], [8.523, 4.495, 9.122], [4.679, 0.878, 9.694], [1.906, 10.106, 6.974], [2.13, 1.106, 6.397], [9.203, 0.929, 11.534], [5.07, 1.144, 6.612], [5.334, 5.141, 7.63], [6.375, 8.946, 15.52], [5.008, 8.238, 12.251], [5.962, 1.599, 10.346], [7.935, 5.864, 9.693], [7.746, 10.481, 5.999], [3.649, 1.097, 5.814], [9.071, 6.394, 5.766], [5.064, 4.974, 10.318], [6.528, 3.538, 12.02], [9.815, 1.931, 7.499], [0.899, 1.515, 5.399], [5.318, 1.466, 13.013], [9.45, 4.824, 7.828], [9.256, 0.728, 8.438], [8.181, 7.773, 7.926], [7.981, 8.925, 5.56], [2.168, 6.411, 12.878], [7.807, 1.226, 12.244], [8.751, 1.072, 5.282], [3.747, 9.09, 11.694], [6.546, 7.882, 10.17], [1.107, 3.033, 9.905], [1.6, 9.223, 18.969], [7.125, 9.178, 23.113], [2.11, 7.729, 17.58], [8.875, 6.594, 22.014], [5.372, 1.342, 22.011], [5.355, 2.213, 17.814], [5.373, 6.592, 22.015], [7.259, 6.266, 17.806], [7.349, 5.067, 19.471], [8.174, 4.321, 15.182], [7.006, 5.888, 15.636], [1.912, 2.716, 16.731], [1.872, 10.473, 23.482], [9.067, 3.894, 19.749], [0.128, 5.186, 21.535], [4.372, 3.978, 18.048], [0.124, 9.181, 23.114], [1.873, 6.592, 22.018], [0.12, 10.435, 21.53], [1.878, 1.035, 19.963], [1.727, 3.772, 19.263], [3.622, 10.43, 21.527], [0.124, 3.929, 23.116], [7.125, 2.456, 21.724], [1.871, 2.779, 23.539], [5.529, 6.172, 19.835], [8.907, 7.632, 17.793], [0.192, 1.482, 18.309], [8.903, 6.43, 19.757], [8.875, 8.03, 23.541], [6.968, 3.424, 18.341], [5.373, 10.471, 23.484], [7.096, 10.221, 19.455], [0.125, 7.711, 21.724], [5.203, 6.621, 16.429], [8.734, 1.124, 19.85], [8.872, 10.472, 23.488], [3.59, 10.217, 19.422], [8.875, 1.343, 22.013], [3.624, 9.179, 23.112], [10.484, 10.314, 19.427], [1.873, 8.033, 23.542], [3.804, 8.881, 17.925], [0.503, 4.685, 14.7], [7.126, 10.429, 21.528], [3.623, 7.705, 21.726], [5.565, 4.332, 15.596], [2.905, 2.74, 14.156], [3.479, 6.342, 18.047], [2.329, 4.696, 13.891], [0.123, 2.463, 21.721], [8.865, 2.55, 18.187], [6.717, 8.711, 17.191], [7.124, 7.705, 21.724], [8.87, 5.221, 23.485], [5.29, 7.502, 18.28], [8.779, 9.056, 19.43], [3.467, 1.321, 18.21], [5.374, 2.779, 23.538], [3.62, 5.178, 21.532], [0.195, 5.222, 19.347], [7.197, 0.875, 17.71], [7.121, 5.179, 21.53], [3.623, 2.456, 21.724], [5.372, 5.22, 23.488], [3.622, 3.927, 23.115], [8.875, 2.78, 23.541], [1.871, 1.344, 22.01], [5.431, 1.138, 19.728], [5.374, 8.03, 23.538], [7.124, 3.927, 23.113], [1.873, 5.222, 23.494], [0.263, 6.897, 17.958], [8.417, 0.292, 16.339], [1.781, 6.324, 19.974], [9.067, 1.866, 16.25], [3.338, 5.044, 19.552], [9.917, 4.284, 17.464], [7.368, 10.189, 15.122], [9.716, 4.863, 15.765], [4.273, 5.101, 16.615], [4.992, 2.966, 14.132], [7.787, 8.304, 12.391], [5.491, 9.039, 19.702], [2.892, 1.812, 15.612], [1.844, 2.224, 18.428], [2.976, 9.533, 13.062], [2.858, 5.258, 15.684], [4.298, 4.546, 12.92], [9.459, 9.558, 17.078], [6.398, 6.091, 12.274], [2.294, 8.093, 15.674], [2.338, 0.188, 15.516], [3.162, 9.322, 14.78]]}, "run_times": ["melt and quench of 2 cells with the learned potential PET-MAD, 64 runs (166 atoms): 1,960 to 6,501 s each on 4 vCPUs (AMD EPYC, Intel Xeon).", "r²SCAN relaxation, 128 runs (166 atoms): 92 to 930 s each on 16 vCPUs (AMD EPYC, Intel Xeon).", "HSE06 single point, 4 runs (166 atoms): 463 to 975 s each on 16 vCPUs (AMD EPYC, Intel Xeon)."]}